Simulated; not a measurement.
{"formula": "PdCrSbO6", "space_group": "P4_2nm", "property": "surface energy and band edges", "of": {"face": "(1 0 1)", "terminations": ["O, with Sb at 0.12 Å, O at 0.23 Å, O at 1.39 Å and Pd at 1.49 Å beneath it as cut", "O, with Cr at 0.12 Å, O at 0.22 Å, O at 1.37 Å and Pd at 1.48 Å beneath it as cut"]}, "method": {"name": "r²SCAN+U (U = 1 eV on Cr) on a slab", "program": "dft"}, "notes": ["The cut breaks 8.5 Cr–O (1.97 to 1.98 Å) and 8.5 Sb–O (1.98 to 1.99 Å) bonds per nm², for the two new faces together.", "The slab's two sides differ, so its energy and stress are their means, and any pair of numbers is in the order of the terminations.", "With a U, the d or f electrons at a face may have several states, and no other was sought.", "The slab is bare and stoichiometric. A learned potential (PET-OMat) chose its cut.", "The values leave out spin–orbit coupling.", "The remaining notes are on the crystal's structure and ground state.", "In our tests on oxides, the gap in r²SCAN with a U missed measured ones by 0.5 eV on average, and was about as often too wide as too narrow.", "r²SCAN+U can choose the wrong magnetic order, or give one to a crystal that really has none."], "caution": "Some of these results are doubtful; see the notes after them.", "structure": {"cell": {"a": 4.572, "c": 9.241}, "sites": [["Pd", "2a", 0, 0, 0], ["Cr", "2a", 0, 0, 0.333], ["Sb", "2a", 0, 0, 0.6658], ["O", "4c", 0.1925, 0.1925, 0.1689], ["O", "4c", 0.1924, 0.1924, 0.4993], ["O", "4c", 0.1946, 0.1946, 0.8315]], "relaxed_in": "r²SCAN+U (U = 1 eV on Cr)", "starting_structure": "a calculated one from the Alexandria database", "slab": {"atoms": 180, "thickness_A": 20.5, "surface_cell": {"a": 9.14, "b": 10.31, "gamma": 90.0}}}, "values": {"mean_surface_energy_J_per_m2": null, "ionisation_energy_eV": null, "electron_affinity_eV": null}, "ground_state": {"method": "r²SCAN+U", "program": "dft", "energy_above_hull_meV_per_atom": 7, "magnetic_order": "antiferromagnetic"}, "notes_on_the_results": {"notes": ["As cut, the slab has an electric field inside, from a polar cut or from charge that passes between its sides, and it wasn't relaxed. Another termination of this face needn't have one. Such a field tilts a slab's levels, and makes its energy depend on its thickness. So its figures are unreliable, and none is given as a value."], "on_the_method": {"known_error": "None applies, since it gives no value."}}, "run_times": {"this_property": ["The learned potential PET-OMat, first guess at the structure, which DFT may not use (36 atoms): 10 s on 4 vCPUs (AMD EPYC).", "The learned potential PET-OMat, screening and relaxations of candidate slabs, 6 runs: from 9 s (at most 96 atoms) to 9.3 min (at most 200 atoms, 9 faces) on 16 vCPUs (AMD EPYC), summing to 20 min.", "r²SCAN+U relaxation in a fixed cell, 5 runs (spin-polarised, cell with vacuum): from 3.7 min (108 atoms, 9 k-points, 7 steps) to 9.8 min (180 atoms, 9 k-points, 6 steps) on 16 vCPUs (AMD EPYC), summing to 31 min.", "r²SCAN+U relaxation in a fixed cell, 2 runs (spin-polarised, cell with vacuum): 8.1 min (216 atoms, 8 k-points, 7 steps) and 29 min (180 atoms, 16 k-points, 5 steps) on 32 vCPUs (Intel Xeon).", "r²SCAN+U single point, 13 runs (spin-polarised): from 38 s (36 atoms, 96 k-points) to 11 min (216 atoms, 10 k-points, cell with vacuum) on 16 vCPUs (AMD EPYC), summing to 54 min.", "r²SCAN+U single point, 3 runs (180 atoms, 36 k-points, spin-polarised, cell with vacuum): 9.3 to 13 min each on 32 vCPUs (AMD EPYC), summing to 32 min.", "r²SCAN+U single point with band energies, 3 runs (spin-polarised): from 18 s (36 atoms, 75 k-points, bands at 1 k-point) to 19 min (216 atoms, 10 k-points, bands at 10 k-points, cell with vacuum) on 16 vCPUs (AMD EPYC), summing to 32 min.", "r²SCAN+U single point with band energies (36 atoms, 32 k-points, bands at 1 k-point, spin-polarised): 27 s on 4 vCPUs (AMD EPYC).", "r²SCAN+U single point with band energies (180 atoms, 36 k-points, bands at 12 k-points, spin-polarised, cell with vacuum): 17 min on 32 vCPUs (AMD EPYC).", "HSE06 single point with band energies (36 atoms, 32 k-points, bands at 3 k-points, spin-polarised): 49 s on 32 vCPUs (AMD EPYC).", "HSE06 single point (108 atoms, 4 k-points, spin-polarised, cell with vacuum): 11 min on 16 vCPUs (AMD EPYC).", "HSE06 single point (108 atoms, 6 k-points, spin-polarised, cell with vacuum): 49 min on 32 vCPUs (Intel Xeon).", "Together these used 112 vCPU-hours.", "These runs were for 4 cuts of its faces together."]}}